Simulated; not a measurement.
{"formula": "HgCd7Te8", "space_group": "F-43m", "property": "piezoelectric response", "method": {"name": "r²SCAN+rVV10, from the Berry phases and stresses of strained cells, the Born charges and the vibrations at Γ, at 0 K, with the response to a field in r²SCAN", "program": "dft", "known_error": "In our tests of r²SCAN on three crystals like wurtzite, d₃₃ was 2 to 20% from the measured one, and a soft crystal's coefficients, or those whose electrons' and atoms' parts largely cancel, can be much further off."}, "notes": ["The coefficients are the independent ones of one domain, in Voigt's notation, with x along a and y in the plane of a and b. e is for a held strain, and d for a free crystal.", "The values leave out spin–orbit coupling.", "The remaining notes are on the crystal's structure and ground state.", "Without spin–orbit coupling, a narrow gap in r²SCAN+rVV10 of a compound of Sb, Te, Hg or Tl can be too wide as well as too narrow.", "With spin–orbit coupling a gap in r²SCAN+rVV10 is usually too narrow, so it needn't be nearer the real one than the gap without."], "caution": "Some of these results are doubtful; see the notes after them.", "values": {"largest_longitudinal_e_C_per_m2": 0.11, "largest_longitudinal_d_pC_per_N": 2.7, "largest_shear_d_pC_per_N": 4.7, "size_of_hydrostatic_d_pC_per_N": 0.0, "largest_longitudinal_g_mV_m_per_N": 26.3, "largest_thickness_coupling_k2_percent": 0.2, "largest_shear_thickness_coupling_k2_percent": 0.4, "largest_clamped_film_e31f_C_per_m2": 0.1, "largest_harvesting_figure_GPa": 0.1, "e_C_per_m2": {"e14": -0.09}, "d_pC_per_N": {"d14": -4.7}, "elastic_constants_GPa": {"C11": 53.4, "C12": 37.7, "C44": 19.4}}, "structure": {"cell": {"a": 13.037}, "sites": [["Hg", "4a", 0, 0, 0], ["Cd", "4b", 0.5, 0.5, 0.5], ["Cd", "24g", 0.0003, 0.25, 0.25], ["Te", "16e", 0.375, 0.375, 0.375], ["Te", "16e", 0.8747, 0.8747, 0.8747]], "relaxed_in": "r²SCAN+rVV10", "starting_structure": "an ordered model of a disordered alloy, made by putting other elements into a structure from the Materials Project or the Crystallography Open Database and relaxing it with the learned potential PET-OMat"}, "ground_state": {"method": "r²SCAN+rVV10", "program": "dft", "energy_above_hull_meV_per_atom": 2, "magnetic_order": "none"}, "notes_on_the_results": {"notes": ["The longitudinal e is largest in size along [111], at −0.11 C/m². Of that, +0.75 comes from the electrons with the atoms held, and −0.86 from the atoms' shifts, to which the vibration at 142 cm⁻¹ (50% Te and 49% Cd, by kinetic energy) gives −0.48.", "A plate's most nearly longitudinal thickness vibration has a coupling k² of up to 0.2%, with the plate's normal along [111]. Along it, the static permittivity with the cell held is 11.7, and the stiffness against stretching is 69 GPa. A shear thickness vibration's k² is up to 0.4%, with the normal along [110]. Its motion is along (x, y, z) = (0.00, 0.00, 1.00), with an e of 0.09 C/m² in size and a stiffness at zero field of 19.4 GPa. The static permittivity along that normal is 11.7.", "In a film that its substrate holds in the plane, the transverse coefficient e₃₁,f, which is the charge on its faces for a stretch in the plane, is up to 0.10 C/m² in size, with the film's normal along [111]. With that normal, e₃₁,f is +0.10 C/m² for any stretch in the plane. Of the +0.10, −0.70 comes from the electrons with the atoms held, and +0.80 from the atoms' shifts, to which the vibration at 142 cm⁻¹ (50% Te and 49% Cd, by kinetic energy) gives +0.45. The harvesting figure e₃₁,f²/ε is up to 0.1 GPa, with the normal along [111], where the film's relative permittivity is 11.7.", "In size, the largest longitudinal d is 2.7 pC/N, along [111]. The largest voltage coefficient g of a plate with electrodes on its faces, which is d over the free crystal's permittivity, both along its normal, is 26.3 mV m/N, along [111]. The largest shear coefficient of any cut is 4.7 pC/N in size, with the field along [001], and the shear in the plane normal to the field. The crystal isn't polar, so an equal pressure on all sides gives no polarisation.", "The electrons' and the atoms' parts largely cancel, so e and the figures that follow from it are rough.", "The remaining notes are on the crystal's structure and ground state.", "The ground state's band edges weren't searched for again with spin–orbit coupling, so its gap with that may be too wide."]}, "run_times": {"this_property": ["r²SCAN+rVV10 finite-difference Γ-point phonons with their ground state (16 atoms, 4×4×4 k-mesh): 2.3 min on 16 vCPUs (AMD EPYC).", "r²SCAN DFPT permittivity and Born charges with their ground state (16 atoms, 4×4×4 k-mesh, 4×4×4 k-mesh for the density and further k-points of its own for the field's response): 86 s on 16 vCPUs (AMD EPYC).", "r²SCAN+rVV10 single point with Berry-phase polarisation, 3 runs (16 atoms, 5×5×5 k-mesh): 73 s to 2.0 min each on 16 vCPUs (AMD EPYC), summing to 5.0 min.", "Together these used 2.3 vCPU-hours."]}}